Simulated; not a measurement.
{"step": "Ru(acac)3* → Ru(CH3C(O)CC(CH3)O)(acac)2* + H*", "covered_by": "Ru*, 36 in the cell, or 22.3 a nm²", "abbreviations": {"acac": "acetylacetonate, C5H7O2"}, "face": "RuAl(100)", "about": "Part of a network of reactions for the thermal atomic layer deposition of RuAl on itself. The slab was cut from the crystal at rev-vdW-DF2's lattice (a = 2.993 Å), and is 8.8 Å thick, with its lowest 57% of atoms held and Al outermost. In rev-vdW-DF2 it had the lowest surface energy of 8 endings of 5 low-index faces that aren't polar, each in its smallest cell, at chemical potentials midway between those of the film's equilibria with its two neighbouring solids. In rev-vdW-DF2's tests of this slab with Cl, CO and an adatom, a finer k-mesh than the energies' moved an energy of adsorption by up to 0.02 eV (0.9%), a wider cell (where the site was the same) by 0.02 eV (0.9%), and more held layers by 0.02 eV (1.2%), where the percentages are of those energies' mean size.", "method": "Plane-wave PAW DFT in our DFT code. rev-vdW-DF2 made the structures and vibrations, from starts that learned potentials proposed, and r²SCAN+rVV10, optB88-vdW and RPBE are single points on those structures. optB88-vdW is close kin to rev-vdW-DF2, so their agreement shows little. RPBE has no dispersion, so it binds large fragments too weakly, to the slab and to each other. A star marks what is adsorbed. Energies are electronic, with no zero-point energy unless they say so. PET-MAD ran with D3 dispersion. The slab is Al72Ru54, with its lowest 72 atoms held, in a cell of 1.61 nm² by 32.5 Å, with a dipole correction. Its k-mesh is 2×2 shifted for structures and 3×3 for energies, which are extrapolated from a Gaussian smearing of 0.2 eV. Each energy had a search for lower electronic states. rev-vdW-DF2's also tested for a magnet, and the other methods have spin only where it found one. In a bond or a structure the slab's atoms are marked (s) and the layer's (l), and z is from the slab's highest atom under the layer alone. Atoms count as bonded within 1.22 times the sum of their covalent radii plus 0.1 Å, and hollows of different stacking aren't told apart. Wavenumbers are with the slab held still, so by the reduced mass the stretch of a bond to one of its atoms is too low, by up to about half where that atom is much the lighter. The layer is held still too, so the stretch of a heavy atom's bond to one of its light atoms can be several times too low. The layer serves as the surface. Its atoms stay near their places in the lowest arrangement found in which all touch the slab, and none of the slab's moves by over about 1.8 Å. Each energy is taken against that layer alone. Whatever the equation names is added to the whole layer. Whether such a layer would form, or last at a process's temperature, isn't tested here. Each reactant and product is at its lowest found, in a cell of its own with the whole layer.", "the_layer_alone_in_rev-vdW-DF2": {"copies_by_their_bonds": {"Ru to 4 Al and 1 Ru": 18, "Ru to 1 Al": 10, "no bond to the slab": 8}, "contacts_of_bonding_length_between_copies": {"Ru–Ru": 124}}, "search": "The learned potential PET-MAD began 18 scans and 40 guesses with the bonds half made, and refined the lowest. DFT tried 2 of its lowest paths, and a lower one may exist. Moves between sites are taken to be faster than the step.", "known_errors": ["Against 15 barriers of small molecules on Ru, Rh, Ir and NiAl, derived from measurements (three are those of functionals that match molecular beams, one of them RPBE), the mean absolute error was 0.41 eV (46% of the mean size) in rev-vdW-DF2, 0.50 (55%) in r²SCAN+rVV10, 0.35 (39%) in optB88-vdW and 0.16 (18%) in RPBE. On average rev-vdW-DF2 put the 7 from the gas 0.56 eV (77%) too low, the 5 splittings on the surface 0.29 eV (31%) too low and the 3 recombinations 0.28 eV (22%) too high. In rev-vdW-DF2, 29 differences between them of over 0.2 eV (0.87 on average) were 58% off, and 86% had the right sign. So rev-vdW-DF2 missed our pass mark (0.2 eV and 25%, with differences under 50% off and 85% right in sign). RPBE met it. Trends between faces are barely tested. No measured case had a halogen, a precursor or a large ligand, or was on Mo or a silicide.", "In all 26 whole reactions that were checked against tabulated enthalpies (of metal halides, carbonyls and RuO₄), all four methods put the way from the gaseous precursor to the film too far uphill, by a mean 1.6 to 1.9 eV a molecule (47% to 57% of the mean size). Their spread doesn't show this error, and how it's shared among the steps is unknown.", "That check is of clean faces. Among spectators only two values were checked, water's binding among O on Ru and CO's barrier to burning among O on Rh (with 0.44 of a layer, against the measured 0.5), and the mean absolute error was 0.18 eV (20% of the mean size) in rev-vdW-DF2, 0.33 (37%) in r²SCAN+rVV10, 0.18 (21%) in optB88-vdW and 0.27 (30%) in RPBE. These are too few for a pass.", "A lower arrangement may exist. A fragment that is no step's reactant has seldom had such a start.", "Of 161 random states and tops on covered faces, a search twice as long from another seed found one lower by over 0.1 eV for 29 (18%), by 1.12 eV at most, and only a higher one for 25. It found one for 1 of the 2 that had none.", "In 14 random cases with no spin in the narrower cells, VASP's r²SCAN+rVV10 gave the saddles' heights over their two ends within 0.008 eV of this program's on average (1.0% of their mean size), and 0.04 eV at worst."], "outcome": "The top is a saddle that was converged on DFT's forces, with a negative curvature along its mode. DFT relaxations from its two sides gave the structures before and after it. Those could stop at 0.05 eV/Å, so either may be a shelf and no true minimum.", "top_above_the_reactants_eV": {"covered": {"rev-vdW-DF2": 1.06, "r²SCAN+rVV10": 1.25, "optB88-vdW": 1.15, "RPBE": 1.13, "range": "0.19 eV, 17% of their mean size (0.19 eV without RPBE)"}, "clean": {"r²SCAN+rVV10": 2.32, "optB88-vdW": 2.04, "RPBE": 3.02}}, "top_above_the_free_molecule_eV": {"covered": {"rev-vdW-DF2": -6.24, "r²SCAN+rVV10": -6.33, "optB88-vdW": -6.04, "RPBE": -1.92, "range": "4.41 eV, 86% of their mean size (0.29 eV without RPBE)", "signs": "agree"}, "clean": {"rev-vdW-DF2": -1.51, "r²SCAN+rVV10": -1.1, "optB88-vdW": -1.81, "RPBE": 2.16}}, "rise_of_the_top_from_the_clean_face_eV": {"rev-vdW-DF2": -4.73, "r²SCAN+rVV10": -5.22, "optB88-vdW": -4.22, "RPBE": -4.08, "range": "1.14 eV, 25% of their mean size (1.00 eV without RPBE)", "signs": "agree"}, "rates": {"about": "By transition-state theory, at kT/h over the highest in free energy of the top and the two sides, with no tunnelling, diffusion or count of equivalent paths. Where two fragments meet, a constant is per site, and is to be multiplied by both coverages. The adsorbate's atoms vibrate harmonically on a rigid slab, with imaginary modes and those under 50 cm⁻¹ raised to that, which understates the entropy of what is loosely bound. They leave out the layer's own vibrations and the entropy of its arrangements. The products apart have no energy here, so no rise to them is counted.", "°C": [200, 300, 400], "forward": {"rev-vdW-DF2_zero_point_change_to_the_top_eV": -0.22, "rev-vdW-DF2_prefactor_over_the_top_at_300_°C_per_s": "1.1e+13", "log10_rate_constant_per_s": {"rev-vdW-DF2": [4.1, 5.7, 6.9], "r²SCAN+rVV10": [2.0, 4.0, 5.4], "optB88-vdW": [3.1, 4.9, 6.2], "RPBE": [3.3, 5.1, 6.4], "range": [2.1, 1.7, 1.5], "range_without_RPBE": [2.1, 1.7, 1.5]}}, "from_the_gas": {"about": "Of an ideal gas that is trapped at every collision, and then either leaves or takes this step, on 15 sites a nm².", "collisions_per_site_and_s_at_10_Pa": [4000.0, 3700.0, 3400.0], "log10_chance_per_collision": {"rev-vdW-DF2": [0.0, 0.0, 0.0], "r²SCAN+rVV10": [0.0, 0.0, 0.0], "optB88-vdW": [0.0, 0.0, 0.0], "RPBE": [0.0, 0.0, 0.0], "range": [0.0, 0.0, 0.0], "range_without_RPBE": [0.0, 0.0, 0.0]}}}, "in_rev-vdW-DF2": {"apart": {"Ru(acac)3*": "Ru to 3 Ru; C to 1 Ru (×5); O to 1 Ru (×4); C to 2 Ru"}, "along_the_path": {"before": {"eV_against_the_top_on_the_structures_mesh": -1.03, "parting_C22–H23_Å": 1.09, "bonded": "Ru to 3 Ru; C to 1 Ru (×5); O to 1 Ru (×4); C to 2 Ru"}, "top": {"eV_against_the_top_on_the_structures_mesh": 0.0, "parting_C22–H23_Å": 1.54, "bonded": "Ru to 4 Ru; O to 1 Ru (×4); C to 1 Ru (×4); C to 2 Ru (×2); H to 1 Ru"}, "after": {"eV_against_the_top_on_the_structures_mesh": -0.63, "parting_C22–H23_Å": 2.68, "bonded": "Ru to 4 Ru; O to 1 Ru (×4); C to 1 Ru (×5); C to 2 Ru; H to 2 Ru"}}, "at_the_top": {"bonds_to_the_slab_Å": {"Ru1–Ru(l)": [2.7, 2.91, 2.93, 3.08], "O15–Ru(l)": [2.11], "C20–Ru(l)": [2.22], "O21–Ru(l)": [1.97], "C22–Ru(l)": [2.1, 2.16], "H23–Ru(l)": [1.8], "C24–Ru(l)": [2.2], "C34–Ru(l)": [2.18], "O35–Ru(l)": [2.02], "C36–Ru(l)": [2.46, 2.54], "C38–Ru(l)": [2.2], "O43–Ru(l)": [1.99]}, "own_bonds_Å": {"C2–C6": 1.51, "Ru1–O7": 2.06, "C6–O7": 1.28, "C6–C8": 1.41, "C8–C10": 1.4, "C10–C11": 1.49, "Ru1–O15": 2.04, "C10–O15": 1.31, "C16–C20": 1.51, "C20–O21": 1.35, "C20–C22": 1.47, "C22–C24": 1.46, "C24–C25": 1.51, "Ru1–O29": 2.05, "C24–O29": 1.34, "C30–C34": 1.52, "Ru1–O35": 2.08, "C34–O35": 1.4, "C34–C36": 1.45, "C36–C38": 1.45, "C38–C39": 1.51, "Ru1–O43": 2.09, "C38–O43": 1.4}, "bader_charge_e": -1.67, "bader_charges_e": {"Ru1": 1.13, "C2": 0.02, "C6": 0.77, "O7": -1.06, "C8": -0.03, "C10": 0.66, "C11": 0.0, "O15": -1.09, "C16": 0.03, "C20": 0.54, "O21": -1.02, "C22": -0.31, "C24": 0.59, "C25": 0.01, "O29": -1.03, "C30": 0.03, "C34": 0.38, "O35": -0.97, "C36": -0.12, "C38": 0.39, "C39": 0.03, "O43": -0.98}, "work_function_eV": {"the_layer_alone": 5.03, "with_it": 3.92}, "moment_of_the_cell_μB": {"the_layer_alone": 4.89, "with_it": 1.85}, "wavenumbers_cm-1": "1023i 49 58 61 77 82 86 102 112 121 125 143 144 164 167 174 179 188 195 203 222 227 230 239 244 248 249 263 270 278 289 290 302 339 346 371 378 396 413 434 443 445 456 514 531 537 560 561 569 580 587 608 629 652 675 741 745 770 772 806 827 869 918 936 941 946 973 981 989 992 1002 1003 1004 1006 1009 1011 1039 1124 1140 1174 1184 1187 1205 1240 1246 1293 1297 1328 1340 1342 1343 1345 1347 1384 1388 1390 1398 1408 1410 1411 1412 1417 1417 1421 1423 1426 1428 1475 1528 2573 2864 2904 2907 2917 2929 2954 2973 2984 2984 2989 3001 3013 3015 3015 3033 3048 3051 3055 3110", "structure_Å": "Ru1 0.00 0.00 5.13; C2 1.25 0.54 9.24; H3 0.35 0.20 9.78; H4 1.67 1.40 9.77; H5 1.96 -0.29 9.24; C6 0.86 0.87 7.82; O7 0.65 -0.15 7.08; C8 0.76 2.23 7.45; H9 1.01 2.96 8.22; C10 0.40 2.77 6.21; C11 0.44 4.24 5.97; H12 -0.51 4.60 5.56; H13 0.70 4.80 6.88; H14 1.25 4.45 5.21; O15 0.05 2.04 5.18; C16 -4.66 2.84 6.25; H17 -5.08 3.84 6.10; H18 -4.15 2.82 7.23; H19 -5.47 2.10 6.26; C20 -3.64 2.53 5.18; O21 -2.67 3.47 5.07; C22 -3.47 1.14 4.76; H23 -4.88 0.71 4.31; C24 -2.84 -0.04 5.34; C25 -3.58 -1.32 5.63; H26 -4.49 -1.45 5.02; H27 -2.91 -2.19 5.49; H28 -3.88 -1.30 6.70; O29 -1.79 0.18 6.12; C30 0.73 -4.13 6.02; H31 -0.20 -4.60 5.67; H32 1.53 -4.88 6.00; H33 0.59 -3.77 7.05; C34 1.08 -2.95 5.13; O35 -0.02 -2.08 5.04; C36 2.43 -2.44 5.18; H37 3.13 -3.11 5.69; C38 2.94 -1.09 5.05; C39 4.10 -0.66 5.93; H40 4.85 -1.45 6.00; H41 4.57 0.24 5.52; H42 3.72 -0.43 6.94; O43 2.07 -0.01 4.83; Ru(l) 1.86 0.30 2.88; Ru(l) -2.21 0.25 3.25; Ru(l) -0.24 -1.72 3.06; Ru(l) -0.46 2.31 3.15; Ru(l) -4.51 2.06 3.19; Ru(l) -2.64 4.07 3.19; Ru(l) 1.61 -3.71 3.15; Ru(l) 3.66 -1.87 3.13"}}, "notes": ["Ru(acac)3* is bound differently on the clean face (C to 1 Al; O to 1 Al (×3)), so the two faces' values are of unlike states.", "The two faces' tops are bound in unlike ways, so their difference includes a change of path."], "doubts": ["Some of these results are doubtful; see the notes after them."], "notes_on_the_results": {"doubts": ["The top has a moment in r²SCAN+rVV10 that differs from rev-vdW-DF2's by over 2 μB, so that energy may include the slab's own magnetism.", "The layer alone has a moment in r²SCAN+rVV10 and RPBE that differs from rev-vdW-DF2's by over 2 μB, so that energy may include the slab's own magnetism."]}, "run_times": ["a search for a fragment's layers with the learned potential PET-MAD (164 atoms): 3,886 s on 16 vCPUs (AMD EPYC).", "anneals by molecular dynamics, and relaxations with a learned potential, and not DFT (162 atoms): 92 s on one shared H100.", "relaxations with a learned potential, and not DFT (162 atoms): 1 s on one shared H100.", "rev-vdW-DF2 relaxation of a slab in our DFT code, 3 runs (162 atoms): 983 to 1,100 s each on 16 vCPUs (AMD EPYC, Intel Xeon).", "rev-vdW-DF2 single point on a slab in our DFT code, with a search for lower electronic states, 3 runs (162 to 205 atoms): 1,925 to 2,406 s each on 32 vCPUs (AMD EPYC, Intel Xeon).", "a search for a fragment's poses with the learned potential PET-MAD (205 atoms): 5,308 s on 16 vCPUs (Intel Xeon).", "a search for a step's saddles with the learned potential PET-MAD (205 atoms): 2,126 s on 16 vCPUs (AMD EPYC).", "a run of our DFT code that needed more memory (205 atoms): 10,567 s on 16 vCPUs (Intel Xeon).", "rev-vdW-DF2 search for a saddle and its ends in our DFT code, with the learned potential PET-MAD choosing the steps (205 atoms): 7,410 s on 32 vCPUs (Intel Xeon).", "r²SCAN+rVV10 single point on a slab in our DFT code, with a search for lower electronic states, 2 runs (162 to 205 atoms): 618 to 1,940 s each on 32 vCPUs (AMD EPYC, Intel Xeon).", "optB88-vdW single point on a slab in our DFT code, with a search for lower electronic states, 2 runs (162 to 205 atoms): 279 to 1,000 s each on 32 vCPUs (AMD EPYC, Intel Xeon).", "RPBE single point on a slab in our DFT code, with a search for lower electronic states, 2 runs (162 to 205 atoms): 319 to 548 s each on 32 vCPUs (AMD EPYC).", "rev-vdW-DF2 single point on a slab in our DFT code, with a search for lower electronic states (162 atoms): 372 s on 16 vCPUs (AMD EPYC).", "rev-vdW-DF2 force constants of an adsorbate by finite differences in our DFT code, 8 runs (205 atoms): 2,870 to 9,051 s each on 16 vCPUs (AMD EPYC, Intel Xeon)."]}